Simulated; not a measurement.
{"formula": "CuPd2S4", "space_group": "Fd-3m", "property": "Bader charges", "method": {"name": "r²SCAN, with Bader's analysis of the density", "program": "our DFT code", "known_error": "In our tests on over 100 crystals, our DFT code's and VASP's mean charges of an element differed by 0.01 e in the median, and by about 0.3 e at most, in perchlorates, where our DFT code's match a calculation with all the electrons."}, "notes": ["A Bader charge is not an oxidation state: in a salt it's usually smaller, and in an alloy it also counts how the atoms share the space.", "Our own script averages the atoms' charges, and gives any maximum of the density on a bond between two like atoms of a non-metal or metalloid to those atoms.", "Electrons between the atoms, as in an electride, count as an atom's unless the density has a maximum there."], "caution": "The crystal's structure or ground state is in some doubt; see the notes after the results.", "values": {"mean_charges_e": {"Cu": 0.61, "Pd": 0.58, "S": -0.44}, "mean_basin_volumes_Å3": {"Cu": 13.9, "Pd": 14.0, "S": 20.2}}, "structure": {"origin_choice": 2, "cell": {"a": 9.942}, "sites": [["Cu", "8a", 0.125, 0.125, 0.125], ["Pd", "16d", 0.5, 0.5, 0.5], ["S", "32e", 0.2571, 0.2571, 0.2571]], "relaxed_in": "r²SCAN", "starting_structure": "a calculated one from the Open Quantum Materials Database"}, "ground_state": {"method": "r²SCAN", "program": "our DFT code", "energy_above_hull_meV_per_atom": 44, "magnetic_order": "none"}, "notes_on_the_results": {"notes": ["The remaining notes are on the crystal's structure and ground state.", "Another structure of this formula, one built by analogy with a form of CuPt₂S₄, in space group Cmmm, lies 10 meV per atom below the crystal."]}, "run_times": {"this_property": ["Our DFT code, r²SCAN single point with Bader charges (14 atoms, 7×7×7 k-mesh): 34 s on 4 vCPUs (Intel Xeon)."]}}